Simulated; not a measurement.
{"formula": "Li2MnNpCl8", "space_group": "P2/m", "property": "magnetic ground state among collinear orders", "method": {"name": "r²SCAN+U+rVV10 (U = 1.7 eV on Mn)", "program": "dft", "known_error": "On oxides and halides with a U in our tests, it told rightly whether a magnet has a net moment or is an antiferromagnet in 158 of 184, missed measured ordered moments by 0.3 μB on average, and gave an order to 10 of 11 that really have none."}, "notes": ["The moments are spins alone, and a site's is that within a sphere whose radius is about 0.4 of its atom's shortest bond.", "A label such as Cl3 counts that element's sites, in the structure's order.", "The values with spin–orbit coupling rest on a further run, with no atom moved and the spins started along c. All the others leave it out. A small change in an actinide's spin doesn't show that the coupling matters little.", "A partly filled 5f shell has several states in r²SCAN, and a calculation can end in one that is up to 0.1 eV per atom above the lowest, with another gap and another ranking of the magnetic orders.", "The moments on neptunium are the spins alone, without the orbital moment, which opposes the spin and is usually as large or larger. The real moments on neptunium, and their order, may be quite different, or they may vanish.", "r²SCAN puts the filled 5f levels of neptunium too high and the empty ones too low, so the real gap may be much wider than r²SCAN's, as it was by 1.5 to 2 eV in our tests of three dioxides."], "caution": "Some of these results are doubtful; see the notes after them.", "values": {"magnetic_order": "antiferromagnetic", "kind_of_order_is_decided_in_this_method": true, "net_moment_μB_per_formula_unit": 0.0, "site_moments_μB": {"Mn": [4.44, -4.44], "Np": [2.84, -2.84], "Cl3": [0.04, -0.04]}, "with_spin_orbit": {"sizes_of_spin_moments_μB": {"Mn": 4.44, "Np": 2.7}}, "without_it_on_the_same_k_points": {"sizes_of_spin_moments_μB": {"Mn": 4.44, "Np": 2.84}}, "list_of_orders": [{"order": "the ground state's order (spins opposed in all of the Mn–Np pairs at 3.84 Å, none of the Mn–Mn pairs at 5.92 Å and all at 6.18 Å)", "energy_meV_per_magnetic_atom": -2.7}, {"order": "spins opposed in all of the Mn–Np pairs at 3.84 Å, all of the Mn–Mn pairs at 5.92 Å and all at 6.18 Å", "energy_meV_per_magnetic_atom": -2.7}, {"order": "spins opposed in all of the Mn–Np pairs at 3.84 Å, all of the Mn–Mn pairs at 5.92 Å and none at 6.18 Å", "energy_meV_per_magnetic_atom": -2.6}, {"order": "Mn opposed to Np (spins opposed in all of the Mn–Np pairs at 3.84 Å, none of the Mn–Mn pairs at 5.92 Å and none at 6.18 Å)", "energy_meV_per_magnetic_atom": -2.2}, {"order": "parallel spins", "energy_meV_per_magnetic_atom": 0}]}, "structure": {"cell": {"a": 5.921, "b": 7.659, "c": 6.183, "beta": 93.59}, "sites": [["Li", "2i", 0, 0.2213, 0], ["Mn", "1g", 0.5, 0, 0.5], ["Np", "1h", 0.5, 0.5, 0.5], ["Cl", "2m", 0.2343, 0, 0.1805], ["Cl", "2n", 0.2238, 0.5, 0.1609], ["Cl", "4o", 0.2668, 0.2485, 0.669]], "relaxed_in": "r²SCAN+U+rVV10 (U = 1.7 eV on Mn)", "starting_structure": "a calculated one from the Alexandria database"}, "ground_state": {"method": "r²SCAN+U+rVV10", "program": "dft", "energy_above_hull_meV_per_atom": 31}, "notes_on_the_results": {"notes": ["By their coarse meshes of k-points, the list's energies can be several meV off.", "The crystal's relaxation began in space group P-1 with 12 atoms in the primitive cell, and ended within 0.03 Å of the higher symmetry of space group P2/m.", "Spins are opposed in all of the Mn–Np pairs at 3.83 Å.", "This is the lowest state found from 17 collinear starts. The list's distances and energies, per Mn or Np atom, are from rougher runs with fewer k-points, on the structure relaxed from parallel spins. With the two compared states relaxed and with the full k-points, this state lies 2.9 meV per Mn or Np atom below parallel spins. The list leaves out further states, from −1.6 up."]}}